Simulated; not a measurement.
{"formula": "YB4", "space_group": "P4/mbm", "property": "relaxed structure and ground state", "method": {"name": "r²SCAN", "program": "VASP 6.6.1", "in_general": "The crystal is relaxed with density functional theory in VASP, a plane-wave PAW code, using r²SCAN, a meta-GGA functional, with spin. DFT starts from a learned potential's guess (PET-MAD or PET-OMat) where that lies near the starting structure, and from the starting structure too where the guess goes far. A few collinear magnetic orders are tried wherever a moment survives, and the relaxation keeps the starting symmetry unless such an order lowers it. All this is at 0 K, for perfectly ordered crystals, without zero-point energy, spin–orbit coupling, a Hubbard U or long-range dispersion forces. VASP gives the energies, forces and stresses, and our own optimiser moves the atoms and the cell, with the stress corrected for the finite cutoff."}, "structure": {"cell": {"a": 7.102, "c": 4.016}, "sites": [["Y", "4g", 0.1823, 0.6823, 0], ["B", "4e", 0, 0, 0.2029], ["B", "4h", 0.4127, 0.9127, 0.5], ["B", "8j", 0.0387, 0.1758, 0.5]], "relaxed_in": "r²SCAN", "starting_structure": "a calculated one from the Materials Project", "before_relaxation": {"space_group": "P4/mbm", "cell": {"a": 7.104, "c": 4.019}, "sites": [["Y", "4g", 0.1823, 0.6823, 0], ["B", "4e", 0, 0, 0.203], ["B", "4h", 0.4128, 0.9128, 0.5], ["B", "8j", 0.0383, 0.1758, 0.5]]}}, "values": {"volume_Å3_per_atom": 10.13, "density_g_per_cm3": 4.33, "formation_energy_eV_per_atom": -0.662, "cohesive_energy_eV_per_atom": 6.42, "band_gap_eV": 0.0, "magnetic_order": "none"}, "notes_on_the_results": {"notes": ["Relaxed YB₄: space group P4/mbm, 20 atoms in the primitive cell, 10.13 Å³ per atom, 4.33 g/cm³", "Neighbours: Y has 18 B at 2.73 to 3.06 Å and 5 Y (1 at 3.66 and 4 at 3.68 Å). B1 has 5 B (1 at 1.63 and 4 at 1.75 Å) and 4 Y at 2.73 Å. B2 has 3 B (2 at 1.72 and 1 at 1.75 Å) and 6 Y (4 at 2.86 and 2 at 3.06 Å). B3 has 5 B (1 at 1.72, 2 at 1.75 and 2 at 1.81 Å) and 4 Y (2 at 2.74 and 2 at 2.82 Å).", "Formation energy: −0.662 eV per atom, from hcp Y (space group P6_3/mmc, ferromagnetic in r²SCAN, unlike the real metal; the moments lower it by about 40 meV per atom) and α-rhombohedral B (space group R-3m).", "Cohesive energy: 6.42 eV per atom, from free atoms. The elements' own are Y 4.13, B 6.16.", "Magnetism: no moments survive from a start with parallel spins.", "Band gap (r²SCAN): none, so it is a metal. Its electrons could fill whole bands, but these overlap the next by at least 0.77 eV. The density of states at the Fermi level, averaged over about 0.1 eV, is 0.10 per eV per atom."]}, "run_times": {"this_calculation": ["VASP, r²SCAN single point, 2 runs (20 atoms): 2.2 min (24 k-points, spin-polarised, light settings) and 4.6 min (216 k-points) on 4 vCPUs (AMD EPYC).", "The learned potential PET-OMat, finite-difference Hessian to precondition DFT's relaxation (20 atoms): 9 s on 4 vCPUs (Intel Xeon).", "VASP, r²SCAN relaxation (20 atoms, 90 k-points, 2 steps): 2.0 min on 16 vCPUs (Intel Xeon).", "VASP, r²SCAN single point with band energies (20 atoms, 216 k-points, bands at 69 k-points): 2.8 min on 16 vCPUs (Intel Xeon).", "Together these used 1.7 vCPU-hours."]}}